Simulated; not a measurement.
{"material": "an amorphous solid of 14.7% Na₂O, 16.2% K₂O, 18.4% BaO, 50.7% P₂O₅ by moles", "nominal_atomic_percent": {"Ba": 3.79, "K": 6.71, "Na": 6.08, "O": 62.49, "P": 20.92}, "how_its_cells_were_made": "The learned potential PET-MAD-S 1.6 cooled 6 melts of about 101 atoms (starting temperature 2500 to 2800 K) at 55 to 62 K/ps, with its pressure corrected to DFT's, to 45% of their starting temperature, and then to 300 K in a few ps. VASP, in r²SCAN+rVV10 without spin, then relaxed each glass's atoms and volume at 0 K. Springs kept the hot anions from pairing. So fast a quench leaves more disorder than a real glass has, and the composition may really crystallise or unmix.", "cell": "Number 4 of 6. One cell's values scatter about the glass's.", "atoms_in_the_cell": {"Ba": 3, "K": 6, "Na": 7, "O": 62, "P": 21}, "structure": {"method": "A learned potential's quench, last relaxed in r²SCAN+rVV10 by our DFT code.", "cubic_cell_side_angstrom": 11.338, "positions_angstrom": {"Ba": [[8.3, 7.1, 10.61], [4.16, 0.42, 8.25], [1.17, 2.02, 2.45]], "K": [[1.59, 8.78, 7.22], [9.56, 10.16, 1.47], [1.43, 2.59, 9.63], [10.05, 3.36, 6.1], [5.98, 1.86, 3.99], [6.5, 6.15, 6.52]], "Na": [[3.12, 6.82, 4.33], [3.16, 7.25, 10.05], [5.43, 2.33, 0.41], [10.34, 11.25, 7.98], [1.43, 7.74, 1.63], [9.35, 10.46, 4.83], [11.04, 5.78, 8.56]], "O": [[8.89, 6.15, 4.39], [5.54, 4.84, 4.47], [1.47, 2.02, 5.36], [8.59, 10.25, 6.96], [11.29, 6.66, 3.92], [7.5, 10.0, 3.3], [2.62, 4.23, 5.64], [4.04, 9.52, 6.5], [5.96, 6.76, 0.36], [7.78, 2.95, 9.76], [3.9, 5.22, 10.03], [7.98, 8.03, 8.16], [4.44, 2.81, 9.39], [10.04, 2.14, 8.82], [7.46, 2.18, 1.51], [6.98, 7.61, 3.91], [10.57, 8.27, 11.27], [10.84, 0.62, 5.76], [5.72, 8.63, 1.99], [6.14, 4.67, 9.03], [5.78, 11.27, 5.81], [1.46, 0.47, 7.39], [3.42, 1.43, 1.23], [9.98, 8.34, 5.16], [2.08, 8.8, 3.68], [1.4, 9.37, 11.22], [1.6, 4.58, 7.93], [5.23, 9.23, 4.33], [1.7, 10.8, 5.16], [10.53, 6.05, 6.27], [8.75, 7.39, 2.1], [3.46, 10.28, 0.78], [2.77, 6.48, 6.61], [0.43, 10.65, 2.97], [9.38, 1.71, 11.23], [6.48, 8.92, 6.44], [5.24, 11.31, 2.26], [3.34, 2.65, 3.87], [7.33, 3.23, 7.25], [8.29, 0.49, 9.37], [5.35, 3.95, 2.03], [4.15, 4.63, 7.59], [3.6, 7.61, 0.94], [9.84, 1.59, 2.31], [2.23, 0.28, 10.32], [6.65, 10.16, 8.58], [7.74, 9.86, 10.85], [11.33, 4.1, 3.75], [10.26, 5.26, 10.71], [0.95, 7.49, 9.56], [1.89, 5.62, 2.83], [5.96, 0.38, 10.38], [9.32, 3.85, 1.21], [3.83, 2.11, 6.34], [4.89, 6.38, 2.67], [8.5, 5.09, 8.55], [11.15, 9.71, 9.23], [7.24, 5.44, 2.71], [10.98, 5.61, 1.74], [3.43, 9.49, 9.71], [0.41, 3.53, 0.52], [2.88, 11.15, 3.06]], "P": [[10.22, 6.89, 5.09], [2.98, 2.71, 5.3], [0.98, 0.63, 5.99], [10.65, 4.54, 0.6], [0.24, 8.66, 10.21], [0.46, 5.36, 3.12], [2.69, 5.05, 7.02], [7.5, 4.0, 8.5], [4.56, 4.27, 9.12], [6.41, 9.02, 3.31], [5.31, 9.87, 5.83], [5.66, 4.99, 3.0], [1.7, 10.23, 3.64], [8.04, 6.69, 3.18], [7.09, 10.85, 9.97], [4.98, 7.28, 1.33], [8.92, 1.87, 9.75], [2.64, 10.25, 10.73], [7.59, 9.32, 7.53], [3.86, 0.12, 1.78], [8.92, 2.3, 1.37]]}}, "density": {"method": "The volume that VASP's r²SCAN+rVV10 gave after the learned potential's quench.", "known_error": "It was 4% from the measured density (root mean square) in 45 oxide glasses and dense films.", "g_per_cm3": 2.79}, "thermal_conductivity": {"method": "Calculated by the harmonic theory of Allen and Feldman, in r²SCAN+rVV10 without spin, by our plane-wave PAW DFT code. That relaxed the cell's atoms again at its volume, to 0.003 eV/Å, and found its force constants by perturbation theory, at 500 eV and Γ. They were interpolated to 4×4×4 wavevectors, with the long-ranged forces of the Born charges. A mode's diffusivity sums its couplings to the others by the heat flux, and we gave that sum's delta function a Gaussian's standard deviation of 1.2 meV, which is four spacings of the lower half of the modes. The modes have Bose–Einstein statistics, and the structure is frozen at every temperature. Anharmonicity, the long free paths of sound waves, any electrons' heat and a film's interfaces are left out.", "known_error": "It usually reads low, and it failed its check on films. For about 55 bulk oxide glasses at room temperature, it gave a median 0.8 of the measured value, and 0.65 to 1.1 for eight in ten. About a quarter of those were measured as diffusivities, which we multiplied by our own heat capacities. For 19 oxide and nitride films the median was 0.8 too, but that range was 0.5 to 1.6, and it predicted the changes between one laboratory's films no better than assuming none. In–Zn and In–Ga–Zn oxides read 0.45 to 0.75, and no oxide of Hf or Zr could be checked. Other temperatures are nearly unchecked, and the cold values can be much lower still, as Si₃N₄'s was at 100 K.", "at_300_k_w_per_m_k": 0.416, "along_x_y_and_z_at_300_k_w_per_m_k": [0.396, 0.441, 0.412], "by_temperature_w_per_m_k": {"100 K": 0.291, "150 K": 0.342, "200 K": 0.374, "250 K": 0.398, "300 K": 0.416, "400 K": 0.443, "500 K": 0.462, "600 K": 0.474}}, "dielectric_response": {"method": "Perturbation theory in r²SCAN+rVV10 by our DFT code, on a shifted 2×2×2 mesh, with the ions' part from the harmonic modes at Γ. One soft mode can dominate that part in a cell.", "known_error": "These weren't themselves checked against measurements. In 356 oxide cells both constants were a median 2% above those of a method in VASP, whose static constant erred by about 25% against measured oxides. That one was 1.6 to 1.8 times too high for five of nine films with much La or Zr, and only 0.4 to 0.6 of the four highest measured constants, those of Nb₂O₅, SrTa₂O₆, LaLuO₃ and a bismuth borate.", "electronic_dielectric_constant": 2.31, "static_dielectric_constant": 6.97, "mean_born_charges_e": {"Ba": 2.62, "K": 1.22, "Na": 1.14, "O": -1.48, "P": 3.27}}, "run_times": ["r²SCAN+rVV10 relaxation, perturbation theory with a field and Allen–Feldman sums in our DFT code (99 atoms): 460 s on 16 vCPUs (AMD EPYC)."]}